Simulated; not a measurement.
{"formula": "CaPdSn2", "space_group": "Cmcm", "property": "Mössbauer parameters", "of": {"nucleus": "119Sn"}, "method": {"name": "r²SCAN", "program": "dft", "known_error": "In our tests its isomer shifts missed 27 measured ones by 0.12 mm/s on average, and its splittings were typically a quarter off, and too large for tin(II)."}, "notes": ["The parameters are for atoms at rest. The splitting has the sign of eQVzz, for the excited nucleus's tabulated quadrupole moment Q of −132 mb (Stone, IAEA, INDC(NDS)-0833, 2021).", "The isomer shift is against CaSnO₃ or SnO₂, from the density at the nucleus by a straight line that is fitted to measured shifts. How well it ranks similar crystals hasn't been tested.", "Spin–orbit coupling is left out, which can move the gradients at and beside Sn. In our tests it moved some heavy elements' by next to nothing, and Bi's in Bi₂Se₃ by over half."], "structure": {"cell": {"a": 4.442, "b": 11.258, "c": 7.437}, "sites": [["Ca", "4c", 0, 0.0695, 0.25], ["Pd", "4c", 0, 0.7971, 0.25], ["Sn", "8f", 0, 0.3582, 0.0453]], "relaxed_in": "r²SCAN", "starting_structure": "a calculated one from the Materials Project"}, "values": {"sites": {"Sn": {"isomer_shift_mm_per_s": 2.1, "quadrupole_splitting_mm_per_s": -1.14, "Vzz_1e21_V_per_m2": 13.2, "asymmetry": 0.5, "Vzz_axis": "along b"}}}, "ground_state": {"method": "r²SCAN", "program": "dft", "energy_above_hull_meV_per_atom": 0, "magnetic_order": "none"}, "notes_on_the_results": {"notes": ["By Löwdin's projections, Sn's valence shell holds 1.46 s and 2.81 p electrons, of which the p orbital along the axis of Vzz holds 0.83 electrons, and the two across it 0.99 each on average. These counts move charge from anions to cations, so they compare only between sites with like neighbours, and to about 0.03 electron. So small an imbalance says little about the gradient. In a few test crystals an s electron was worth about +3.6 mm/s of shift, and a p electron −0.4."]}, "run_times": {"this_property": ["r²SCAN single point with electric field gradients, 2 runs (8 atoms): 10 s (960 k-points) and 14 s (2,160 k-points) on 16 vCPUs (AMD EPYC).", "r²SCAN single point (8 atoms, 540 k-points): 17 s on 4 vCPUs (AMD EPYC).", "Together these used 7.5 vCPU-minutes."]}}